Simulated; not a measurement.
{"material": "antimonene on In₂Se₃-tet", "family": "stacked monolayers of unlike semiconductors", "design": {"first": "In2Se3-tet", "second": "antimonene"}, "what": "The band offsets of one monolayer on another. The barrier for an electron is the second sheet's conduction edge less the first's, and for a hole the first's valence edge less the second's. Where a sheet's two faces are of different elements, the one named last faces the other sheet. A polar sheet's free structure may be given either way up. No sheet's stability was tested. Structures are Cartesian, in Å.", "method": "Each free sheet is relaxed in r²SCAN+rVV10 within its structure type, after a rough relaxation in PBEsol. Its band edges against the vacuum are HSE06's, with r²SCAN's shift by spin–orbit coupling. A slightly strained common cell, relaxed in r²SCAN+rVV10, adds the dipole that joining makes. It stands for a twisted or incommensurate stack, on which the spacing and binding depend. The sheets' mixing of states and screening of each other are left out, as are excitons, and an alloy is one ordered cell. All is in VASP, without spin polarisation.", "check_against_measurements": {"summary": "No barrier for electrons was scored against a measurement in this family. Five between dichalcogenides of Mo, W or Pt were missed by 0.07 eV on average (Baranowski 2017, Li 2021, Catanzaro 2023, Zhao 2024, Zhang 2025). The one that was found for another sheet, from MoS₂ into BN, is converted from two measurements for holes that disagree (Xing 2020, Huberich 2026), and the calculation is 1.3 eV under their mean. The barrier for holes failed its check, mostly through doubtful measurements that it missed by up to 2.8 eV, as from WSe₂ into SnS₂ (Zribi 2019). It was 0.4 to 0.5 eV too small into BN from three dichalcogenides (Ulstrup 2019, Sushko 2020, Magorrian 2022), and 0.4 too large from MoSe₂ into PbI₂ (Xiao 2020). From WS₂ into GaS it is 0.97 eV, against 0.58 for stoichiometric GaS and 0.92 for a sulphur-poor film (Lu 2021). The least change below is a guess from those misses. No binding energy was checked.", "properties": {"barrier for electrons": {"bar": "unchecked", "least_change_taken_as_resolved": "0.6 eV"}}, "failed": {"barrier for holes": "an error in a change of 1.12 eV, against a bar of 0.35 and 1.07 for predicting no change, mostly through three doubtful measurements among nine"}}, "caution": "Some of these results are doubtful; see the notes after them.", "first": {"name": "In2Se3-tet", "formula": "In2Se3", "structure_type": "the polar α form, whose octahedral In is nearer the other sheet for oct, and whose tetrahedral In for tet", "edges_against_the_facing_vacuum_eV": {"r2SCAN": {"valence": -5.31, "conduction": -4.104}, "HSE06": {"valence": -5.556, "conduction": -3.999}, "HSE06_with_spin_orbit_shift": {"valence": -5.501, "conduction": -3.997}}, "edges_in_this_cell's_zone": ["Γ", "Γ"], "gap_eV": 1.504, "least_direct_gap_eV": 1.504, "vacuum_rise_from_far_to_facing_side_eV": -1.433, "before_relaxing": {"symbols": ["Se", "In", "Se", "In", "Se"], "cell": [[4.0348, 0.0, 0.0], [-2.0174, 3.494239, 0.0], [0.0, 0.0, 20.217328]], "positions": [[0.0, 0.0, 7.0], [0.0, 2.329493, 8.199109], [0.0, 2.329493, 10.819109], [2.0174, 1.164746, 12.018218], [0.0, 0.0, 13.217328]]}, "relaxed": {"symbols": ["Se", "In", "Se", "In", "Se"], "cell": [[4.032916, 0.0, 0.0], [-2.016458, 3.492607, 0.0], [0.0, 0.0, 20.744168]], "positions": [[0.0, 0.0, 7.0], [-0.0, 2.328405, 8.237844], [-0.0, 2.328405, 10.748834], [2.016458, 1.164202, 12.42927], [0.0, 0.0, 13.744168]]}}, "second": {"name": "antimonene", "formula": "Sb", "structure_type": "a buckled honeycomb", "edges_against_the_facing_vacuum_eV": {"r2SCAN": {"valence": -5.048, "conduction": -3.543}, "HSE06": {"valence": -5.178, "conduction": -3.441}, "HSE06_with_spin_orbit_shift": {"valence": -4.907, "conduction": -3.442}}, "edges_in_this_cell's_zone": ["Γ", "0.59 Å⁻¹ from Γ"], "gap_eV": 1.466, "least_direct_gap_eV": 1.919, "vacuum_rise_from_far_to_facing_side_eV": -0.0, "before_relaxing": {"symbols": ["Sb", "Sb"], "cell": [[4.292, 0.0, 0.0], [-2.146, 3.716981, 0.0], [0.0, 0.0, 15.506512]], "positions": [[0.0, 0.0, 7.0], [0.0, 2.477987, 8.506512]]}, "relaxed": {"symbols": ["Sb", "Sb"], "cell": [[4.071427, 0.0, 0.0], [-2.035714, 3.525959, 0.0], [0.0, 0.0, 15.631252]], "positions": [[0.0, 0.0, 7.0], [0.0, 2.35064, 8.631252]]}}, "alignment": "type II, with electrons in In₂Se₃-tet and holes in antimonene, 0.95 eV apart", "barriers_from_first_into_second_eV": {"electron": 0.514, "hole": -0.553}, "stack": {"principal_strains": [[0.0048, 0.0048], [-0.0047, -0.0047]], "spacing_A": 3.671, "rigid_binding_meV_per_A2": 11.6, "rise_of_second_sheet_by_the_dipole_eV": -0.041, "before_relaxing": {"symbols": ["Se", "In", "Se", "In", "Se", "Se", "In", "Se", "In", "Se", "Se", "In", "Se", "In", "Se", "Se", "In", "Se", "In", "Se", "Se", "In", "Se", "In", "Se", "Se", "In", "Se", "In", "Se", "Se", "In", "Se", "In", "Se", "Sb", "Sb", "Sb", "Sb", "Sb", "Sb", "Sb", "Sb", "Sb", "Sb", "Sb", "Sb", "Sb", "Sb"], "cell": [[10.721158, 0.0, 0.0], [-5.360579, 9.284796, 0.0], [0.0, 0.0, 26.23642]], "positions": [[6.892173, 1.326399, 13.744168], [4.594781, 0.884266, 12.506324], [4.594781, 0.884266, 9.995334], [5.360579, 3.094932, 8.314898], [6.892173, 1.326399, 7.0], [6.126375, 5.305598, 13.744168], [3.828984, 4.863465, 12.506324], [3.828984, 4.863465, 9.995334], [4.594782, 7.074131, 8.314898], [6.126375, 5.305598, 7.0], [3.063188, 2.652799, 13.744168], [0.765796, 2.210666, 12.506324], [0.765796, 2.210666, 9.995334], [1.531594, 4.421332, 8.314898], [3.063188, 2.652799, 7.0], [0.0, 0.0, 13.744168], [3.063187, 8.842663, 12.506324], [3.063187, 8.842663, 9.995334], [9.189564, 1.768533, 8.314898], [0.0, 0.0, 7.0], [2.29739, 6.631997, 13.744168], [-1e-06, 6.189864, 12.506324], [-1e-06, 6.189864, 9.995334], [0.765797, 8.40053, 8.314898], [2.29739, 6.631997, 7.0], [-0.765797, 3.979198, 13.744168], [7.657969, 3.537065, 12.506324], [7.657969, 3.537065, 9.995334], [-2.297391, 5.747731, 8.314898], [-0.765797, 3.979198, 7.0], [-1.531595, 7.958397, 13.744168], [-3.828986, 7.516264, 12.506324], [-3.828986, 7.516264, 9.995334], [2.297391, 0.442133, 8.314898], [-1.531595, 7.958397, 7.0], [7.967969, 2.822799, 19.23642], [6.436375, 1.054266, 17.605168], [4.904781, 5.475598, 19.23642], [3.373187, 3.707065, 17.605168], [4.138985, 1.496399, 19.23642], [-2.753189, 9.012663, 17.605168], [1.841593, 8.128397, 19.23642], [0.309999, 6.359864, 17.605168], [1.075797, 4.149198, 19.23642], [-0.455798, 2.380665, 17.605168], [0.31, 0.17, 19.23642], [4.138984, 7.686263, 17.605168], [-1.987391, 6.801997, 19.23642], [7.202172, 5.033464, 17.605168]]}, "relaxed": {"symbols": ["Se", "In", "Se", "In", "Se", "Se", "In", "Se", "In", "Se", "Se", "In", "Se", "In", "Se", "Se", "In", "Se", "In", "Se", "Se", "In", "Se", "In", "Se", "Se", "In", "Se", "In", "Se", "Se", "In", "Se", "In", "Se", "Sb", "Sb", "Sb", "Sb", "Sb", "Sb", "Sb", "Sb", "Sb", "Sb", "Sb", "Sb", "Sb", "Sb"], "cell": [[10.721158, 0.0, 0.0], [-5.360579, 9.284796, 0.0], [0.0, 0.0, 26.049488]], "positions": [[6.896386, 1.32931, 13.721584], [4.591524, 0.881834, 12.499024], [4.595412, 0.882896, 9.984133], [5.360524, 3.095019, 8.307585], [6.89232, 1.326329, 7.000916], [6.11912, 5.30614, 13.731906], [3.827887, 4.86621, 12.500755], [3.827006, 4.862359, 9.984879], [4.593859, 7.074109, 8.307439], [6.126113, 5.305942, 7.000776], [3.062193, 2.646623, 13.731166], [0.763849, 2.208355, 12.502419], [0.764292, 2.211115, 9.986158], [1.531389, 4.421901, 8.307819], [3.063175, 2.65259, 7.000589], [0.001521, 0.001768, 13.743283], [3.067286, 8.840035, 12.501295], [3.064624, 8.841536, 9.985484], [9.189981, 1.768954, 8.307585], [0.000234, -9e-05, 7.000685], [2.297178, 6.6318, 13.740596], [0.000173, 6.189951, 12.502504], [0.001113, 6.189851, 9.985365], [0.765238, 8.399635, 8.307595], [2.297396, 6.632261, 7.0], [-0.766198, 3.983353, 13.738762], [7.660753, 3.539074, 12.498897], [7.658176, 3.539351, 9.983856], [-2.296872, 5.746861, 8.307632], [-0.765561, 3.978964, 7.00003], [-1.528405, 7.954693, 13.739149], [-3.829628, 7.518632, 12.503414], [-3.82852, 7.516764, 9.98758], [2.297527, 0.442132, 8.307566], [-1.532057, 7.958104, 7.000416], [7.972246, 2.821039, 19.048311], [6.430716, 1.051197, 17.41999], [4.908771, 5.480214, 19.047442], [3.376843, 3.715018, 17.410032], [4.131987, 1.497924, 19.049488], [-2.758986, 9.016194, 17.402354], [1.843244, 8.121629, 19.045702], [0.306965, 6.360436, 17.399247], [1.073189, 4.149953, 19.041787], [-0.45425, 2.373786, 17.402577], [0.308665, 0.168026, 19.047637], [4.141044, 7.686921, 17.40016], [-1.98549, 6.806061, 19.044732], [7.208758, 5.032483, 17.409975]]}}, "notes_on_the_results": {"warnings": ["One barrier is too near zero for this method to settle the type of alignment."]}, "run_times": ["r²SCAN+rVV10 relaxation of a free sheet in VASP, on 8×8 k-points, 2 runs (2 to 5 atoms): 122 to 721 s each on 16 vCPUs (AMD EPYC).", "r²SCAN and HSE06 bands of a free sheet in VASP, on 12×12 k-points, 2 runs (2 to 5 atoms): 105 to 525 s each on 16 vCPUs (AMD EPYC, Intel Xeon).", "r²SCAN bands of a free sheet with spin–orbit coupling in VASP, on 24×24 k-points, 2 runs (2 to 5 atoms): 168 to 746 s each on 16 vCPUs (AMD EPYC).", "r²SCAN+rVV10 search for the stack's spacing in VASP, on 2×2 k-points (49 atoms): 3,814 s on 60 vCPUs (AMD EPYC).", "r²SCAN+rVV10 relaxation of the stack in VASP, on 2×2 k-points (49 atoms): 909 s on 60 vCPUs (AMD EPYC).", "r²SCAN+rVV10 energy and dipole of the stack in VASP, on 2×2 k-points (49 atoms): 1,196 s on 60 vCPUs (AMD EPYC).", "r²SCAN+rVV10 energy and dipole of the stack's lower sheet in VASP, on 2×2 k-points (35 atoms): 348 s on 60 vCPUs (AMD EPYC).", "r²SCAN+rVV10 energy and dipole of the stack's upper sheet in VASP, on 2×2 k-points (14 atoms): 316 s on 60 vCPUs (AMD EPYC)."]}